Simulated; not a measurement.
{"formula": "ScNbO4", "space_group": "Pnc2", "property": "point defect", "of": {"defect": "Sc vacancy"}, "method": {"name": "r²SCAN supercell at one k-point, searched from several starting structures in PBEsol, corrected for its size, and set against HSE06's band edges", "program": "VASP 6.6.1, with our DFT code for the band edges and the permittivity, and pydefect 0.10.1 for the correction"}, "notes": ["Charges from +3 to −3 were calculated, in a supercell of 96 atoms whose images lie 11.2 Å apart. There, at one mean-value k-point, away from Γ, VASP relaxed 59 defect structures with PBEsol, and then, with r²SCAN, the best at each charge that the defect held. A relaxation stops, often at its first step in the second functional, once it is predicted to gain under 4 meV more in the first or 8 meV in the second, and that gain is counted. One that runs out of steps may have up to 50 meV left. The size correction (after Kumagai and Oba) uses a static permittivity of 18 to 29 by axis.", "At a charge of −1 or above, the vacancy's holes can bond the anions around it in many ways. So further starting structures brought those anions together, or moved one towards the empty site. The most promising new structures, if any, were also relaxed in r²SCAN, and count where it finds them clearly lower. A still lower one isn't ruled out.", "Only the nearest neighbours are listed, so longer bonds may be left out. In such a compound of Nb, HSE06's gap may be too wide as well as too narrow, and the levels' depths err with it. The edges' error also passes into the formation energies of charged states, and of those with a shallow or localised carrier.", "The remaining notes are on the crystal's structure and ground state.", "In a wide-gap oxide of Ti, V, Nb, Ta, Mo or W, the gap in r²SCAN is typically 0 to 15% below the measured edge of absorption, by our tests."], "caution": "Some of these results are doubtful; see the notes after them.", "values": {"host_band_gap_eV": 4.92, "stable_charges": null, "transition_levels": [{"charges": "+2/0", "above_valence_band_eV": 1.27, "below_conduction_band_eV": 3.65}, {"charges": "0/-1", "above_valence_band_eV": null, "below_conduction_band_eV": null}, {"charges": "-1/-3", "above_valence_band_eV": null, "below_conduction_band_eV": null}], "formation_energy_with_fermi_level_at_valence_band_top_eV": {"+2": 2.73, "+1": 4.11, "0": 5.26, "-1": null, "-3": 10.37}, "formation_energy_with_fermi_level_in_mid_gap_eV": 2.99, "growth_for_these_energies": {"favours_the_defect": "most", "chemical_potentials_from_elements_at_0_K_eV": {"Sc": -8.32}, "in_equilibrium_with": ["O₂ gas at 1000 K and 1 bar", "solid Nb₂O₅ from the Materials Project"]}, "opposite_growth": {"chemical_potentials_from_elements_at_0_K_eV": {"Sc": -3.9}, "in_equilibrium_with": ["solid Sc₂O₃ from the Materials Project", "solid ScNb₃O₆ from our own calculations"], "adds_to_formation_energy_eV": 4.42}, "unpaired_electrons": {"+2": 1, "0": 1, "-1": 0, "-3": 0}}, "structure": {"cell": {"a": 5.104, "b": 4.813, "c": 5.705}, "sites": [["Sc", "2a", 0, 0, 0], ["Nb", "2b", 0.5, 0, 0.3667], ["O", "4c", 0.189, 0.2115, 0.2853], ["O", "4c", 0.337, 0.7397, 0.5658]], "relaxed_in": "r²SCAN", "starting_structure": "a calculated one from the Alexandria database"}, "ground_state": {"method": "r²SCAN", "program": "our DFT code", "energy_above_hull_meV_per_atom": 14, "magnetic_order": "none"}, "notes_on_the_results": {"notes": ["Aligned by the mean electrostatic potential, HSE06's valence-band top lies 0.71 eV below r²SCAN's, and its conduction-band bottom 0.43 eV above r²SCAN's, whose gap is 3.78 eV with the supercell's settings. Unless it is said below, a deep level stays put while those edges move, so its depth changes by that edge's shift.", "The level (+2/0) takes more than one electron at once (negative U), and there the charge +1 lies 0.11 eV higher.", "At a charge of −3, its 6 nearest O (at first 2.09 to 2.15 Å away) move about 0.15 Å outwards. At a charge of 0, with one unpaired electron and 89% of the atoms' spin on two O, its 6 nearest O (at first 2.09 to 2.15 Å away) move by up to 0.2 Å outwards and 0.2 Å inwards, and two O have formed a bond of 1.33 Å. At a charge of +2, with one unpaired electron and 90% of the atoms' spin on three O, one O atom nearby moves 1.9 Å, into the empty site, and then has 2 O at 1.35 to 1.38 Å.", "The following capture's numbers are only for information, and aren't settled, since the energy of one of its two charges isn't. At a charge of 0 the defect can capture an electron from the conduction-band bottom, which frees 3.06 eV. The atoms then move, by 3.0 amu^½ Å in mass-weighted distance, and give 1.27 eV to phonons, so the emission peaks at 1.79 eV. Of that relaxation, 0.29 eV is the correction for the cell's size, mostly for the ions' polarisation beyond it. The motion and its forces are only those within the cell. By the forces that set off that motion, the phonons' mean energy is 84 meV, and so the Huang–Rhys factor is 15. That makes the band 0.77 eV wide at half its height in the cold, and 0.80 eV at 300 K. The two states' parabolas cross 0.63 eV up, which is the classical barrier to capture without light. Any error in HSE06's gap passes into these energies. This capture is at the level (0/−1), 1.86 eV above the valence-band top and 3.06 eV below the conduction-band bottom. That isn't among the levels above, since the state at a charge of −1 misses being stable by 0.15 eV where it comes nearest. In that state, its 6 nearest O (at first 2.09 to 2.15 Å away) move by up to 0.1 Å outwards and 0.1 Å inwards, and two O have formed a bond of 1.47 Å.", "These further numbers aren't settled. A state at a charge of +3 isn't counted, since this method can't put a further, loosely held hole on the same footing as the trapped first one. If it is counted, then by r²SCAN's own states, at +3, +2, +1, 0, −1, −2 and −3, without the trapped one, (+3/+2) lies 0.33 eV above the valence-band top.", "The closed shell at a charge of −1 came out unstable beside a stable open one, from whose structure it wasn't started. So a lower form or spin of it may have been missed, and its energy and levels aren't settled.", "These numbers aren't settled, and are only for information. The charges that came out stable are +2, 0 and −3. With the Fermi level at the valence-band top, the formation energy came out at 7.12 eV at a charge of −1. Counted from the valence-band top, the runs put the level (0/−3) at 1.70 eV.", "With the Fermi level at the valence-band top, the formation energy is 8.94 eV at a charge of −2. By these runs that charge is never stable.", "O₂ is taken as no richer than at 1000 K and 1 bar, and all else is at 0 K. With the Fermi level less than 1.46 eV below the conduction-band bottom its energy is below zero, so it would form until it had pushed the Fermi level back.", "The remaining notes are on the crystal's structure and ground state.", "The crystal lies 14 meV per atom above another structure of this formula, one from the Materials Project in space group P2/c."], "on_the_method": {"known_error": "This sort of defect wasn't checked systematically, but donors' levels deeper than 0.1 eV were 0.4 eV from measured ones on average, and anion vacancies' 0.6 eV; formation energies were 0.5 eV off for Schottky and Frenkel pairs, nearly all in halides, and a like calculation of neutral oxygen vacancies was 0.8 eV off."}}, "run_times": {"this_property": ["Our DFT code, r²SCAN single point (12 atoms, 72 k-points): 8 s on 4 vCPUs (AMD EPYC).", "Our DFT code, HSE06 single point with band energies (12 atoms, 36 k-points, bands at 2 k-points): 35 s on 16 vCPUs (AMD EPYC).", "Our DFT code, r²SCAN single point with band energies (12 atoms, 128 k-points, bands at 4 k-points): 10 s on 4 vCPUs (AMD EPYC).", "Our DFT code, r²SCAN DFPT Γ-point phonons, permittivity and Born charges with their ground state (12 atoms, 72 k-points, further k-points of its own for the field's response): 21 s on 16 vCPUs (AMD EPYC).", "pydefect, finite-size charge corrections, 76 runs: 2 to 4 s each on 4 vCPUs, summing to 3.4 min.", "Its runs, timed or not, include those on the perfect crystal, and any on an element, but not those behind its hull of competing phases."]}}